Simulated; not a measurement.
{"formula": "CaY2In9", "space_group": "P4/mmm", "property": "orbital make-up of the electronic states", "method": {"name": "r²SCAN, with Löwdin's projections of the states", "program": "our DFT code", "known_error": "In our tests on 61 crystals, our DFT code and VASP agreed within 0.05 eV on a centre and 1 point on a share nine times in ten, but another choice of orbitals often changes a share by 10 to 60% of itself, and typically moves a centre by 0.1 eV, or by 0.3 for an early metal's d and 0.7 for a metal's p."}, "notes": ["Our DFT code projects the states on free atoms' orbitals, made orthogonal by Löwdin's method, and our own script averages over energy, so counts and shares are approximate.", "A shell's centre is the mean energy of the middle 80% of its filled states, over all its element's atoms, and its marks are the means around their 10% and 90% points. Its count includes its share of the bonds, so a formally empty shell has one too.", "Energies are from the Fermi level, and states are counted down to −17 eV. A shell may have gaps between its marks, so its centre is a mean and needn't be a level. Weight in a distant band can pull a mark far out, and the centre too.", "Densities of states are of both spins, and are converged to about 5%, except beside narrow peaks and in dips. Those at the Fermi level are averaged over about 0.1 eV, so beside a steep edge they take in its tail.", "The rest of the states lies in shells that aren't named, such as most elements' outer s, or in no orbital, as between the atoms. Most metals' empty p shells aren't projected on, so their neighbours' counts and shares take in part of that weight.", "The empty d shell of Ca is projected on for the shares, and not for the counts.", "The d shells of Ca and Y are wide enough to take in part of the neighbours' states, so their weight in the filled states and at the Fermi level can be too high.", "These states are calculated without spin–orbit coupling, which would split In 5p."], "values": {"filled_shells": {"Y 4d": {"electrons_per_atom": 2.3, "centre_eV": -2.21, "lower_mark_eV": -5.9, "upper_mark_eV": -0.4}, "In 5s": {"electrons_per_atom": 1.2, "centre_eV": -5.39, "lower_mark_eV": -8.4, "upper_mark_eV": -1.8}, "In 5p": {"electrons_per_atom": 2.0, "centre_eV": -3.01, "lower_mark_eV": -7.2, "upper_mark_eV": -0.7}}, "states_at_the_fermi_level_per_eV_per_atom": 0.47, "mean_states_per_eV_per_atom_in_ranges_from_the_fermi_level": {"−1.5 to 0 eV": 0.47, "−0.3 to 0 eV": 0.44, "0 to 0.3 eV": 0.48, "0 to 1.5 eV": 0.44}, "shares_at_the_fermi_level_percent": {"In 5p": 48, "Y 4d": 22, "In 5s": 19, "Ca 3d": 7, "the rest": 4}, "states_at_the_fermi_level_per_eV_per_atom_of_its_element": {"Ca 3d": 0.42, "Y 4d": 0.62, "In 5s": 0.12, "In 5p": 0.3}}, "structure": {"cell": {"a": 4.63, "c": 13.91}, "sites": [["Ca", "1a", 0, 0, 0], ["Y", "2g", 0, 0, 0.3362], ["In", "1c", 0.5, 0.5, 0], ["In", "2e", 0, 0.5, 0.5], ["In", "2h", 0.5, 0.5, 0.3337], ["In", "4i", 0, 0.5, 0.168]], "relaxed_in": "r²SCAN", "starting_structure": "a calculated one from the Alexandria database"}, "ground_state": {"method": "r²SCAN", "program": "our DFT code", "energy_above_hull_meV_per_atom": 12, "magnetic_order": "none"}, "notes_on_the_results": {"notes": ["Within 1.5 eV of the Fermi level the density of states, per eV and atom and averaged over about 0.1 eV, is highest (0.58) at the lower end of that range. Within 1.5 eV of the Fermi level it is lowest (0.32) at +0.45 eV."]}, "run_times": {"this_property": ["Our DFT code, r²SCAN single point with density of states, 2 runs (12 atoms, 192 k-points, 980-point k-mesh for the density of states): 21 to 22 s each on 16 vCPUs (AMD EPYC).", "Of these, the runs added for the analysis of the shells (methods run: r²SCAN) used 5.9 vCPU-minutes.", "Of these, the runs added for the analysis of the Fermi level (methods run: r²SCAN) used 5.6 vCPU-minutes.", "A calculation may also rest on runs that weren't added for it."]}}